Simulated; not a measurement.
{"step": "Si–Si + NH₃ → Si–NH₂ + H–Si", "site": "a vacancy of O", "place": "0.4 Å into the amorphous SiO₂ from interface 1, the Si face, (0001), of 4H-SiC under nitrided SiO₂", "stack": "nitrided SiO₂ on the polar faces of 4H-SiC", "series": ["the reactions of one O vacancy (at O268, a vacancy of O) in a stack of nitrided SiO₂ on the polar faces of 4H-SiC, by the reagent"], "model": "The clean cell has 283 atoms and is 11.1 × 11.1 Å in the plane. It repeats 15 Å of 4H-SiC and 12 Å of amorphous SiO₂, with no vacuum. In the plane the 4H-SiC has r²SCAN's lattice constant (a = 3.078 Å). The film is one small, fully bonded network of about 2.3 g/cm³, which stands in for the glass. It has five N atoms near interface 1, but its band edges and permittivity are taken as the pure oxide's. Interface 1 has six Si–O and five Si–N bonds to the film, with one C adatom on three Si. Interface 2 has three C–Si and three C–O bonds to the film, with eight threefold N atoms in place of C. The cell is one of 48 networks that were annealed by switching bonds under a model of springs, with three H atoms on chosen sorts of site. The learned potential PET-MAD relaxed the lowest, and r²SCAN chose among eight for a low energy, a clean gap, a small field in the channel and a usual density. The cell was aged until 47 anneals and pushes with PET-MAD proposed nothing that r²SCAN put 0.01 eV lower. r²SCAN then relaxed its atoms and its period. A real interface has many local structures, and this is only one.", "method": "Plane-wave PAW DFT in our DFT code, with waves that fade out about a cutoff of 510 eV and end at 561, the one k-point (¼, ¼, ¼) and 0.01 eV of Gaussian smearing. A model of springs sketched routes for this step, with its possible partners and the sides from which they meet. PET-MAD and another learned potential followed those, and proposed 5 routes. The meta-GGA r²SCAN took a single point at each one's top, and relaxed the ends of each, with all atoms free in a fixed lattice. It ran a climbing-image nudged elastic band of five inner images on 2 of them, and the one with about the lowest top is given, with a preference for the named bonds and for low ends. The screened hybrid HSE06 then relaxed that route's ends and band again. The values in the double range-separated hybrid HISS are single points on HSE06's structures. The values in r²SCAN+rVV10 and the GGA RPBE are single points on r²SCAN's structures. The periodic images of each stage's fitted dipole are removed by this study's own model of layered dielectrics. Every functional's start, top and end were solved with a search for lower electronic states. This is one step at one site of one model, and another mechanism can be lower. The energies have no vibrations, tunnelling or temperature.", "known_errors": "Against 10 measured activation energies of H₂'s reaction with dangling bonds and of the H's loss, with zero-point terms, HSE06 was 0.35 eV off on average (16% of their size). That missed our marks, but beat predicting no change between like cases. The others' mean misses were: HISS 0.36 eV (17%), r²SCAN 0.39 eV (18%). At the Si and Ge of a channel, its barriers counted from H₂ in the gas were on average 0.33 eV too low (21%), and its energies to free an H atom 0.48 eV too high (18%). Some of the measured barriers count from H₂ dissolved in the oxide, which could move that first error by 0.1 eV (6%) either way. Those are all in Si, SiGe, SiC or SiO₂, and no other material's, passivant's or step's energy was checked. In 162 cases drawn at random, a wider search from another seed found a top over 0.1 eV lower in r²SCAN for 11, by up to 1.05 eV (65% of its barrier). In 124 cases, VASP's r²SCAN barrier on the same structures differed by 0.01 eV on average (0.9%). A site alone was relaxed once from the clean stack's structure, with no search for lower forms. ", "notes": ["In HSE06 and r²SCAN the program warned that an end may lie above its minimum, which would make the barrier from it too low.", "In HSE06 and r²SCAN an atom over 5 Å away moves by over 0.4 Å between the ends, so the energies may include a change in the stack itself.", "In HSE06 the path passes a well of at least 0.28 eV, so it is more than one step, and only one of its tops was climbed.", "In HSE06 the path dips at least 0.28 eV under its start on that side of the top, so the barrier from that dip is higher.", "In r²SCAN the path dips at least 0.14 eV under its start on that side of the top, so the barrier from that dip is higher."], "conventions": "The reaction energy is the end's less the start's. Each is this route's own local minimum, with the reactants or the products side by side, and their lowest form can lie well under it. Atoms keep their numbers in the clean stack, but for added ones and the site's own H, which follow those, and z runs across the layers. Each near atom is given in one periodic image, so a bond may cross the cell's edge. An IAO charge is an atom's charge in our DFT code's intrinsic atomic orbitals.", "bonds_in_HSE06": {"broken": ["Si175–Si199", "N284–H287"], "formed": ["Si175–H287", "Si199–N284"]}, "barrier_eV": {"HSE06": 0.63, "HISS": 0.65, "r²SCAN": 0.65, "r²SCAN+rVV10": 0.63, "RPBE": 0.82}, "reverse_barrier_eV": {"HSE06": 1.26, "HISS": 1.48, "r²SCAN": 1.36, "r²SCAN+rVV10": 1.34, "RPBE": 1.1}, "reaction_energy_eV": {"HSE06": -0.63, "HISS": -0.83, "r²SCAN": -0.71, "r²SCAN+rVV10": -0.71, "RPBE": -0.27}, "eV over the neutral site alone and NH₃ in the gas": {"start": {"HSE06": 0.26, "HISS": 0.21, "r²SCAN": 0.04, "r²SCAN+rVV10": -0.21, "RPBE": 0.62}, "top": {"HSE06": 0.89, "HISS": 0.86, "r²SCAN": 0.69, "r²SCAN+rVV10": 0.42, "RPBE": 1.44}, "end": {"HSE06": -0.37, "HISS": -0.62, "r²SCAN": -0.67, "r²SCAN+rVV10": -0.92, "RPBE": 0.35}}, "agreement_of_the_functionals": {"spread_of_the_barrier": "0.19 eV, or 30% of HSE06's barrier", "all_give_the_reaction_energy_one_sign": true}, "paths": {"HSE06": {"distance_along_it_angstrom": [0.0, 0.14, 2.49, 4.53, 6.43, 8.42, 9.72], "uncorrected_energy_eV": [0.0, 0.0, -0.09, -0.28, -0.07, 0.65, -0.63], "lengths_angstrom": {"Si175–Si199": [2.46, 2.46, 2.45, 2.46, 2.49, 3.12, 3.38], "Si175–H287": [4.59, 4.58, 3.85, 2.91, 2.99, 2.07, 1.46], "Si199–N284": [3.87, 3.83, 2.87, 2.05, 2.09, 1.85, 1.7], "N284–H287": [1.01, 1.01, 1.01, 1.02, 1.01, 1.11, 2.15]}}, "r²SCAN": {"distance_along_it_angstrom": [0.0, 1.64, 3.56, 4.89, 6.71, 8.07, 8.46], "uncorrected_energy_eV": [0.0, 0.01, -0.14, -0.04, 0.66, -0.7, -0.71], "lengths_angstrom": {"Si175–Si199": [2.47, 2.47, 2.45, 2.51, 3.08, 3.42, 3.4], "Si175–H287": [4.75, 4.38, 3.29, 2.98, 2.12, 1.46, 1.46], "Si199–N284": [3.94, 3.33, 2.37, 2.08, 1.87, 1.7, 1.7], "N284–H287": [1.01, 1.01, 1.01, 1.02, 1.1, 2.2, 2.18]}}}, "hydrogen's_vibrations_in_r²SCAN": {"moving_atoms_with_all_others_held": ["H287"], "harmonic_modes_per_cm": {"start": [802, 1240, 3458], "top": [733, 1295, 2138], "end": [799, 831, 2362]}, "note": "The top's unstable mode needs atoms that are held here, so it isn't among these, and the top's zero-point term keeps a mode too many.", "zero_point_energy_to_add_eV": {"barrier": {"H": -0.083, "D": -0.059}, "reverse_barrier": {"H": 0.011, "D": 0.008}, "reaction_energy": {"H": -0.094, "D": -0.066}}}, "rates": {"about": "Estimates as (kT/h) exp(−barrier/kT), with any zero-point term above, and with no entropy or tunnelling. They are for atoms that already lie as at that end, so the supply of a reactant isn't in them. A barrier under 0.15 eV has none, nor has a path with no top between its ends, or an end that is held or that lies over a dip. The isotope ratio is from the harmonic partition functions of the modes above. An error of 0.1 eV is a factor of 18 at 125 °C, and of 6 at 400 °C.", "reverse at 125 °C": {"log10_per_second": {"HSE06": -3.2, "HISS": -6.0, "r²SCAN": -4.4, "r²SCAN+rVV10": -4.2, "RPBE": -1.1}, "spread_in_decades": 4.9, "rate_over_that_with_D_for_every_moving_H": 0.9}, "reverse at 400 °C": {"log10_per_second": {"HSE06": 3.6, "HISS": 2.0, "r²SCAN": 2.9, "r²SCAN+rVV10": 3.0, "RPBE": 4.8}, "spread_in_decades": 2.8, "rate_over_that_with_D_for_every_moving_H": 1.0}}, "electrons_in_HSE06": {"gap of 4H-SiC, eV": 3.13, "start": {"iao_charges": {"N284": -0.88, "H285": 0.29, "H286": 0.29, "H287": 0.28, "Si199": 1.33, "Si175": 0.7}, "localised orbitals over the valence edge of 4H-SiC": [{"eV": -0.59, "spin": "both", "filling": 1.0, "largest_shares": {"N284": 0.15, "Si175": 0.02, "Si199": 0.02}}, {"eV": -0.52, "spin": "both", "filling": 1.0, "largest_shares": {"N284": 0.2, "C152": 0.03}}]}, "top": {"iao_charges": {"N284": -0.78, "H285": 0.34, "H286": 0.35, "H287": 0.26, "Si199": 1.66, "Si175": 0.36}, "localised orbitals over the valence edge of 4H-SiC": [{"eV": 1.38, "spin": "both", "filling": 1.0, "largest_shares": {"Si175": 0.31, "H287": 0.2, "C157": 0.06, "N284": 0.06}}]}, "end": {"iao_charges": {"N284": -0.97, "H285": 0.32, "H286": 0.32, "H287": -0.12, "Si199": 1.65, "Si175": 0.89}}}, "ends_in_HSE06": {"start": [{"atom": "N284", "bonds_angstrom": {"H287": 1.009, "H286": 1.009, "H285": 1.011}, "bond_angles_degrees": [106.4, 106.8, 107.2]}, {"atom": "H285", "bonds_angstrom": {"N284": 1.011}}, {"atom": "H286", "bonds_angstrom": {"N284": 1.009}}, {"atom": "H287", "bonds_angstrom": {"N284": 1.009}}, {"atom": "Si199", "bonds_angstrom": {"O266": 1.603, "O251": 1.665, "N188": 1.751, "Si175": 2.464}, "bond_angles_degrees": [93.9, 98.3, 102.4, 110.0, 111.7, 138.6]}, {"atom": "Si175", "bonds_angstrom": {"C159": 1.892, "C157": 1.905, "C160": 1.907, "Si199": 2.464}, "bond_angles_degrees": [92.1, 95.2, 102.8, 108.3, 112.1, 144.8]}], "end": [{"atom": "N284", "bonds_angstrom": {"H286": 1.003, "H285": 1.006, "Si199": 1.701}, "bond_angles_degrees": [111.5, 121.0, 125.4]}, {"atom": "H285", "bonds_angstrom": {"N284": 1.006}}, {"atom": "H286", "bonds_angstrom": {"N284": 1.003}}, {"atom": "H287", "bonds_angstrom": {"Si175": 1.458}}, {"atom": "Si199", "bonds_angstrom": {"O266": 1.61, "O251": 1.645, "N284": 1.701, "N188": 1.749}, "bond_angles_degrees": [98.0, 100.1, 106.9, 107.4, 119.0, 126.2]}, {"atom": "Si175", "bonds_angstrom": {"H287": 1.458, "C160": 1.855, "C157": 1.88, "C159": 1.881}, "bond_angles_degrees": [105.0, 105.9, 107.9, 110.5, 113.2, 114.1]}]}, "near_atoms_in_HSE06_angstrom": {"start": {"H287": [1.6, 1.26, 1.87], "N284": [1.55, 0.38, 2.36], "H286": [2.18, -0.26, 1.89], "H285": [1.93, 0.53, 3.28], "Si175": [-0.24, -0.33, -2.03], "Si199": [-0.67, -1.7, -0.03], "O251": [0.39, -2.9, -0.49], "O232": [-0.64, 2.84, -0.51], "N188": [-2.31, -2.18, -0.4], "C160": [0.28, 1.4, -2.65], "N187": [-3.19, 0.51, -0.31], "C159": [1.12, -1.45, -2.72], "H182": [3.25, 0.66, 0.21], "O282": [1.81, 2.86, 0.6], "O266": [-0.71, -1.53, 1.56], "C181": [3.23, 0.68, -0.88], "C157": [-1.95, -0.74, -2.76], "Si178": [2.11, 1.76, -2.15], "Si176": [-0.94, 2.71, -2.13], "Si166": [2.85, -0.78, -2.17], "Si220": [-3.54, -1.13, 0.22], "Si180": [0.63, -3.15, -2.12], "Si210": [0.41, 3.71, 0.35], "Si170": [-3.19, 0.52, -2.08], "Si169": [-2.37, -2.45, -2.13], "O260": [-1.21, -0.78, 4.02], "Si201": [-0.93, -2.06, 3.07], "O256": [2.96, -2.12, 2.6], "O240": [0.33, 1.35, 4.86], "Si145": [0.25, 1.43, -4.59], "Si211": [3.13, 3.69, 1.12], "Si144": [1.09, -1.47, -4.61], "Si142": [-1.91, -0.74, -4.62], "O234": [3.66, 3.1, 2.55], "O264": [5.03, -0.61, 2.89], "Si221": [4.29, -1.89, 3.5]}, "top, those over 0.1 Å from the start": {"H287": [0.0, 0.0, 0.0], "N284": [0.03, -0.53, 0.97], "H286": [0.99, -0.66, 1.27], "H285": [-0.48, -0.08, 1.73], "Si175": [-0.2, -0.16, -2.05], "Si199": [-0.73, -2.09, 0.34], "N188": [-2.26, -2.07, -0.41], "C160": [0.32, 1.53, -2.78], "O282": [1.72, 2.88, 0.64], "O266": [-1.06, -2.72, 1.77], "Si169": [-2.31, -2.35, -2.16], "O260": [-1.18, -0.96, 3.87], "Si201": [-1.07, -2.51, 3.35], "O256": [2.75, -1.94, 2.8], "O240": [0.32, 1.17, 4.72], "Si145": [0.28, 1.52, -4.65]}, "end, those over 0.1 Å from the start": {"H287": [-0.29, -0.04, -0.78], "N284": [0.13, -0.81, 1.19], "H286": [0.84, -0.25, 0.74], "H285": [-0.24, -0.35, 2.0], "Si175": [-0.21, -0.14, -2.23], "Si199": [-0.69, -2.12, 0.47], "N188": [-2.19, -2.04, -0.41], "C160": [0.32, 1.54, -2.8], "O266": [-1.23, -2.86, 1.79], "C157": [-1.92, -0.65, -2.81], "Si178": [2.13, 1.85, -2.22], "Si176": [-0.93, 2.79, -2.18], "Si169": [-2.29, -2.35, -2.13], "O260": [-1.23, -1.0, 3.89], "Si201": [-1.12, -2.54, 3.36], "O256": [2.8, -1.97, 2.78], "O240": [0.31, 1.14, 4.72], "Si145": [0.28, 1.53, -4.68]}}, "other_routes_in_r²SCAN": ["Its top lies 0.00 eV over the given one's, and in it Si199–N284 doesn't change as named."], "run_times": ["r²SCAN relaxation in our DFT code (283 atoms): 42 s on 16 vCPUs (AMD EPYC).", "r²SCAN single point with a search for lower states in our DFT code, 5 runs (282 to 286 atoms): 96 to 334 s each on 16 vCPUs (AMD EPYC, Intel Xeon, Intel Xeon Platinum 8259CL).", "sketches of the reaction's routes from a model of springs: 4 s on 2 vCPUs (AMD EPYC).", "searches for saddles and their ends with a learned potential, and not DFT (286 atoms): 182 s on one shared H100.", "r²SCAN single point in our DFT code, 5 runs (286 atoms): 35 to 125 s each on 16 vCPUs (AMD EPYC, Intel Xeon, Intel Xeon 6975P-C, Intel Xeon Platinum 8488C).", "r²SCAN relaxation of a reaction's end in our DFT code, 13 runs (282 to 286 atoms): 64 to 602 s each on 16 vCPUs (AMD EPYC, AMD EPYC 9755, Intel Xeon, Intel Xeon Platinum 8488C).", "search of the reaction's routes with the learned potential PET-MAD (286 atoms): 1,518 s on 16 vCPUs (AMD EPYC).", "r²SCAN elastic band in our DFT code, 2 runs (286 atoms): 1,132 to 1,317 s each on 16 vCPUs (AMD EPYC, Intel Xeon 6975P-C).", "HSE06 relaxation in our DFT code (283 atoms): 272 s on 16 vCPUs (AMD EPYC).", "HSE06 single point with a search for lower states in our DFT code, 5 runs (282 to 286 atoms): 31 to 34 s each on one H100.", "HSE06 relaxation of a reaction's end in our DFT code (286 atoms): 308 s on 16 vCPUs (AMD EPYC).", "HSE06 relaxation of a reaction's end in our DFT code, 2 runs (282 to 286 atoms): 14 s each on one H100.", "HSE06 elastic band in our DFT code (286 atoms): 129 s on one H100.", "HISS single point with a search for lower states in our DFT code, 4 runs (282 to 286 atoms): 46 s each on one H100.", "HISS single point with a search for lower states in our DFT code (283 atoms): 56 s on one H200.", "RPBE single point with a search for lower states in our DFT code, 5 runs (282 to 286 atoms): 67 to 173 s each on 16 vCPUs (AMD EPYC, Intel Xeon).", "r²SCAN+rVV10 single point with a search for lower states in our DFT code, 5 runs (282 to 286 atoms): 110 to 286 s each on 16 vCPUs (AMD EPYC, Intel Xeon).", "r²SCAN displacements of hydrogen in our DFT code, 3 runs (286 atoms): 171 to 360 s each on 16 vCPUs (Intel Xeon 6975P-C, Intel Xeon Platinum 8259CL, Intel Xeon Platinum 8488C)."]}